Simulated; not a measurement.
{"formula": "CaFe5(O2)(PO4)5", "space_group": "P-1", "property": "magnetic ground state among collinear orders", "method": {"name": "r²SCAN+U (U = 2.5 eV on Fe)", "program": "dft", "known_error": "On oxides and halides with a U in our tests, it told rightly whether a magnet has a net moment or is an antiferromagnet in 158 of 184, missed measured ordered moments by 0.3 μB on average, and gave an order to 10 of 11 that really have none. Its competing phases and elements may have used any of our builds. Put on one zero, their energies agreed within 0.13 meV per atom in nine of ten, but about one magnetic run in fifty ended in another state."}, "notes": ["The moments are spins alone, and a site's is that within a sphere whose radius is about 0.4 of its atom's shortest bond.", "A label such as Fe1 counts that element's sites, in the structure's order.", "In our tests on oxides, the gap in r²SCAN with a U missed measured ones by 0.5 eV on average, and was about as often too wide as too narrow."], "caution": "Some of these results are doubtful; see the notes after them.", "values": {"magnetic_order": "antiferromagnetic", "kind_of_order_is_decided_in_this_method": true, "net_moment_μB_per_formula_unit": 0.0, "site_moments_μB": {"Fe1": [3.97, -3.97], "Fe2": [3.89, -3.89], "Fe3": [3.95, -3.95], "Fe4": [3.91, -3.91], "Fe5": [4.01, -4.01], "O1": [0.12, -0.12], "O2": [0.06, -0.06], "O3": [0.03, -0.03], "O4": [0.09, -0.09], "O6": [0.08, -0.08], "O7": [0.09, -0.09], "O8": [0.11, -0.11], "O9": [0.13, -0.13], "O10": [0.07, -0.07], "O11": [0.09, -0.09], "O12": [0.12, -0.12], "O13": [0.1, -0.1], "O14": [0.04, -0.04], "O15": [0.04, -0.04], "O16": [0.06, -0.06], "O18": [0.09, -0.09], "O19": [0.04, -0.04], "O20": [0.07, -0.07]}, "list_of_orders": [{"order": "the ground state's order (spins opposed in all of the Fe2–Fe5 pairs at 3.23 Å, none of the Fe1–Fe1 pairs at 3.27 Å, all of the Fe1–Fe5 pairs at 3.28 Å and all of the Fe3–Fe3 pairs at 4.61 Å)", "energy_meV_per_magnetic_atom": -37}, {"order": "spins opposed in none of the Fe2–Fe5 pairs at 3.23 Å, all of the Fe1–Fe1 pairs at 3.27 Å, all of the Fe1–Fe5 pairs at 3.28 Å and all of the Fe3–Fe3 pairs at 4.61 Å", "energy_meV_per_magnetic_atom": -36}, {"order": "spins opposed in all of the Fe2–Fe5 pairs at 3.23 Å, all of the Fe1–Fe1 pairs at 3.27 Å, none of the Fe1–Fe5 pairs at 3.28 Å and all of the Fe3–Fe3 pairs at 4.61 Å", "energy_meV_per_magnetic_atom": -36}, {"order": "parallel spins", "energy_meV_per_magnetic_atom": 0}]}, "structure": {"cell": {"a": 6.374, "b": 7.869, "c": 15.475, "alpha": 94.55, "beta": 92.24, "gamma": 99.67}, "sites": [["Ca", "2i", 0.0199, 0.0762, 0.1273], ["Fe", "2i", 0.0354, 0.7079, 0.4889], ["Fe", "2i", 0.3047, 0.2118, 0.7573], ["Fe", "2i", 0.3049, 0.7193, 0.0211], ["Fe", "2i", 0.3645, 0.4101, 0.2746], ["Fe", "2i", 0.4124, 0.8871, 0.6343], ["P", "2i", 0.0772, 0.0306, 0.3573], ["P", "2i", 0.1088, 0.5439, 0.6803], ["P", "2i", 0.2061, 0.3104, 0.9591], ["P", "2i", 0.4725, 0.2828, 0.5619], ["P", "2i", 0.4934, 0.0839, 0.1521], ["O", "2i", 0.0223, 0.5197, 0.5833], ["O", "2i", 0.0188, 0.0294, 0.7334], ["O", "2i", 0.0041, 0.2209, 0.0008], ["O", "2i", 0.0511, 0.3787, 0.2646], ["O", "2i", 0.0848, 0.8656, 0.5984], ["O", "2i", 0.1524, 0.3724, 0.707], ["O", "2i", 0.1074, 0.8825, 0.4103], ["O", "2i", 0.1913, 0.2104, 0.8677], ["O", "2i", 0.3246, 0.5832, 0.1243], ["O", "2i", 0.2047, 0.5007, 0.9522], ["O", "2i", 0.2635, 0.2976, 0.5162], ["O", "2i", 0.2936, 0.1518, 0.3528], ["O", "2i", 0.3282, 0.6672, 0.6878], ["O", "2i", 0.3324, 0.9438, 0.0994], ["O", "2i", 0.3119, 0.8506, 0.8966], ["O", "2i", 0.3624, 0.2239, 0.1826], ["O", "2i", 0.3756, 0.7624, 0.51], ["O", "2i", 0.4008, 0.2687, 1.0072], ["O", "2i", 0.4304, 0.1373, 0.6253], ["O", "2i", 0.4206, 0.5546, 0.3838], ["O", "2i", 0.4315, -0.0057, 0.7637], ["O", "2i", 0.4313, 0.613, 0.2071]], "relaxed_in": "r²SCAN+U (U = 2.5 eV on Fe)", "starting_structure": "a calculated one from the Materials Project"}, "ground_state": {"method": "r²SCAN+U", "program": "dft", "energy_above_hull_meV_per_atom": 41}, "notes_on_the_results": {"notes": ["By their coarse meshes of k-points, the list's energies can be several meV off.", "The crystal's relaxation moved far from the starting structure.", "Spins are opposed in all of the Fe2–Fe5 pairs at 3.25 Å and in none of the Fe1–Fe1 pairs at 3.27 Å.", "This is the lowest state found from 55 collinear starts. The list's distances and energies, per Fe, are from rougher runs with fewer k-points, on the structure relaxed from parallel spins. With the two compared states relaxed and with the full k-points, this state lies 39 meV per Fe below parallel spins. The list leaves out further states, from −36 up."]}}